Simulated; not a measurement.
{"material": "amorphous Hf₈₃Ta₁₇ oxide", "family": "amorphous high-κ oxides", "design": {"base": "Hf", "second": "Ta", "second_percent": 17, "third": null, "third_percent": 0, "fourth": null, "fourth_percent": 0, "nitrogen": 0}, "nominal_atomic_percent": {"Hf": 26.9, "O": 67.59, "Ta": 5.51}, "method": "One cell of this glass, which learned potentials quenched from the melt and DFT then relaxed. One cell's values scatter about the glass's. Springs kept the hot anions from pairing. So fast a quench leaves more disorder than a real glass has, and the composition may really crystallise or unmix. VASP then calculated the cells in r²SCAN+rVV10 at one k-point, without spin. A cell counts as relaxed if no force is over 0.15 eV/Å. A learned potential proposes how the ions follow a strain or a field, and directions in which it slides are pinned. That can leave one cell's modulus a fifth too high. The moduli are Voigt's averages, an upper bound. Neighbours are counted within 1.32 times the cation's usual distance to its three nearest anions, and their means are over the cations. The mean bond length averages each kind of bond's median. The formation energy is from the elements' crystals and molecules, whose runs had their own cutoff and k-meshes, with no correction. The electrons' responses are plain r²SCAN's. The spectrum is of independent electrons on a finer mesh, with the empty bands raised by HSE06's shift. Tauc's line is fitted where α is 30,000 to 200,000 per cm, and no gap is given where it ends well below the cells' lowest transitions. The index is at 633 nm, from ε∞ in a finite field, with that spectrum's dispersion.", "check_against_measurements": {"summary": "Against measurements on dense films and bulk glasses of oxides and oxynitrides, this method's mean error, and its root-mean-square error in a change, were: density 1% low and 5% (45 cases); Young's modulus 18% low and 21% (29 cases); index 1% high and 3% (34 cases); dielectric constant κ 3% low and 37% (76 cases); Tauc gap 13% low and 23% (31 cases, and 1 with no value). Over amorphous materials of all sorts, they were 1% high and 2% for 50 bond lengths, and 1% high and 13% for 53 coordination numbers. No formation energy or thermal conductivity was compared.", "properties": {"density": {"bar": "met", "least_change_taken_as_resolved": "12%"}, "Young's modulus": {"bar": "missed, with an error in a change of 21% (23% among films), against a bar of 11% and 64% for predicting no change", "least_change_taken_as_resolved": "26%"}, "refractive index": {"bar": "missed, with an error in a change of 4.1% among films, against a bar of 3.5% and 19% for predicting no change", "least_change_taken_as_resolved": "7%"}, "dielectric constant κ": {"bar": "missed, with an error in a change of 37% (45% among films), against a bar of 15% and 90% for predicting no change", "least_change_taken_as_resolved": "57%"}, "Tauc gap": {"bar": "missed, with an error in a change of 23%, against a bar of 9% and 39% for predicting no change", "least_change_taken_as_resolved": "26%"}, "mean bond length": {"bar": "missed, with an error in a change of 2.7% among films, against a bar of 2% and 22% for predicting no change", "least_change_taken_as_resolved": "4%"}, "mean coordination number": {"bar": "missed, with an error in a change of 13% (15% among films), against a bar of 10% and 69% for predicting no change", "least_change_taken_as_resolved": "17%"}}}, "atoms_in_the_cell": {"Hf": 27, "O": 69, "Ta": 6}, "density_g_per_cm3": 9.34, "youngs_modulus_gpa": 159.044, "mean_coordination": 6.394, "mean_bond_length_angstrom": 2.095, "formation_energy_ev_per_atom": -3.589, "bulk_modulus_gpa": 130.105, "shear_modulus_gpa": 61.347, "failures": [], "structure_from_the_learned_potential": {"cubic_cell_side_angstrom": 10.855, "positions_angstrom": {"Hf": [[10.182, 4.106, 4.154], [3.369, 6.764, 7.379], [5.778, 1.073, 7.129], [9.055, 3.031, 7.036], [8.477, 10.369, 6.138], [4.711, 10.147, 2.158], [5.345, 6.379, 2.698], [2.23, 5.056, 3.07], [7.683, 4.803, 10.586], [2.528, 8.357, 3.988], [10.587, 9.362, 1.189], [5.368, 8.832, 5.857], [3.805, 4.819, 0.093], [5.557, 7.036, 9.647], [1.086, 4.066, 8.39], [3.851, 3.457, 6.475], [10.453, 0.617, 3.686], [2.658, 7.719, 0.306], [7.794, 9.906, 9.28], [5.625, 1.767, 10.308], [7.697, 7.942, 1.139], [8.96, 2.13, 1.161], [3.303, 1.911, 3.65], [0.297, 9.02, 7.087], [6.839, 1.756, 4.177], [1.288, 1.378, 6.206], [6.613, 5.333, 5.506]], "O": [[10.664, 10.744, 5.805], [10.182, 7.576, 8.028], [4.356, 10.352, 7.424], [3.482, 3.746, 4.437], [3.407, 1.471, 5.703], [5.176, 7.642, 7.769], [4.883, 5.251, 6.569], [8.947, 9.137, 0.014], [8.52, 0.557, 4.358], [5.149, 1.1, 3.294], [9.457, 3.959, 0.457], [0.48, 9.581, 3.172], [5.798, 2.684, 5.723], [7.898, 1.37, 7.014], [1.053, 7.03, 3.227], [5.621, 4.979, 9.967], [7.666, 6.498, 9.315], [7.223, 9.338, 7.391], [6.375, 10.717, 5.445], [2.394, 5.047, 7.225], [2.183, 3.689, 10.11], [0.513, 1.773, 0.016], [7.539, 2.358, 2.487], [0.025, 5.382, 9.576], [1.307, 10.849, 7.853], [10.128, 2.484, 2.891], [9.139, 6.438, 0.636], [1.506, 1.121, 4.171], [5.686, 0.279, 0.721], [4.192, 4.806, 2.045], [4.25, 9.566, 4.119], [2.073, 5.76, 0.91], [0.959, 8.172, 5.414], [6.82, 6.109, 1.172], [2.199, 3.056, 2.146], [8.043, 6.266, 6.606], [6.579, 8.633, 10.33], [0.591, 7.623, 0.505], [10.67, 2.248, 8.247], [9.596, 10.232, 8.124], [0.174, 4.821, 2.309], [2.187, 2.654, 7.443], [8.243, 3.771, 5.321], [6.076, 8.521, 2.247], [9.781, 0.287, 1.768], [10.517, 2.48, 5.586], [6.323, 4.962, 3.648], [3.018, 8.86, 1.911], [3.405, 6.426, 9.426], [9.5, 6.073, 4.235], [8.325, 4.163, 8.598], [3.064, 0.828, 9.838], [3.495, 8.016, 5.828], [4.491, 6.895, 0.677], [8.958, 0.827, 10.137], [4.89, 2.481, 8.208], [3.503, 6.658, 3.596], [0.731, 10.089, 10.34], [9.316, 8.643, 5.493], [3.027, 0.687, 1.786], [4.194, 2.8, 0.371], [10.34, 4.742, 7.143], [6.406, 0.453, 8.988], [3.746, 9.034, 10.033], [1.114, 4.562, 4.65], [2.091, 8.461, 8.021], [7.198, 2.816, 10.819], [6.09, 7.272, 4.866], [9.206, 8.321, 2.527]], "Ta": [[3.031, 10.144, 8.724], [10.277, 7.722, 4.056], [10.807, 5.647, 0.619], [2.383, 2.013, 0.532], [9.116, 6.038, 8.04], [10.68, 0.657, 9.421]]}}, "structure_relaxed_by_dft": {"cubic_cell_side_angstrom": 10.761, "positions_angstrom": {"Hf": [[10.046, 4.013, 4.032], [3.258, 6.735, 7.341], [5.569, 1.115, 6.914], [8.936, 2.965, 7.0], [8.277, 10.347, 5.998], [4.78, 10.073, 2.184], [5.345, 6.227, 2.742], [2.191, 5.011, 3.071], [7.659, 4.703, 10.59], [2.503, 8.334, 3.92], [10.487, 9.286, 1.14], [5.339, 8.68, 5.868], [3.787, 4.721, 0.123], [5.499, 6.929, 9.57], [1.006, 4.03, 8.338], [3.767, 3.504, 6.488], [10.331, 0.59, 3.673], [2.674, 7.631, 0.345], [7.654, 9.796, 9.162], [5.632, 1.756, 10.149], [7.642, 7.829, 1.1], [9.119, 2.114, 1.067], [3.368, 1.883, 3.654], [0.214, 8.964, 6.966], [6.886, 2.437, 3.95], [1.262, 1.36, 6.136], [6.483, 5.2, 5.576]], "O": [[10.492, 10.694, 5.733], [9.987, 7.571, 7.915], [4.226, 10.206, 7.325], [3.377, 3.727, 4.468], [3.599, 1.473, 5.728], [5.097, 7.584, 7.713], [4.768, 5.279, 6.643], [8.881, 8.994, 10.699], [8.335, 0.866, 4.303], [5.302, 1.346, 3.248], [9.587, 3.883, 0.205], [0.521, 9.506, 3.095], [5.793, 2.92, 5.76], [7.743, 1.356, 6.98], [1.041, 6.964, 3.161], [5.618, 4.863, 9.94], [7.611, 6.424, 9.339], [7.199, 9.126, 7.317], [6.266, 10.485, 5.47], [2.289, 5.02, 7.176], [2.048, 3.637, 10.096], [0.435, 1.655, 0.109], [7.993, 3.039, 2.476], [0.049, 5.511, 9.378], [1.251, 10.745, 7.745], [10.356, 2.357, 2.781], [9.08, 6.301, 0.678], [1.59, 1.015, 4.191], [5.701, 0.278, 0.688], [4.193, 4.673, 2.07], [4.184, 9.597, 4.107], [2.084, 5.689, 0.935], [0.921, 8.104, 5.331], [6.81, 5.969, 1.287], [2.221, 3.017, 2.164], [7.896, 6.194, 6.589], [6.472, 8.536, 10.253], [0.609, 7.549, 0.51], [10.543, 2.23, 8.205], [9.473, 10.175, 8.024], [0.154, 4.746, 2.26], [2.13, 2.625, 7.38], [8.172, 3.735, 5.262], [6.058, 8.416, 2.263], [9.528, 0.206, 1.806], [10.417, 2.455, 5.518], [6.2, 4.614, 3.716], [3.081, 8.825, 1.873], [3.385, 6.308, 9.378], [9.347, 5.985, 4.143], [8.205, 4.093, 8.542], [2.964, 0.795, 9.764], [3.442, 7.919, 5.745], [4.495, 6.769, 0.717], [8.849, 0.779, 10.034], [4.802, 2.494, 8.166], [3.475, 6.621, 3.504], [0.772, 9.951, 10.195], [9.189, 8.627, 5.359], [3.092, 0.679, 1.825], [4.151, 2.712, 0.319], [10.194, 4.679, 7.07], [6.221, 0.391, 8.794], [3.749, 8.879, 9.907], [1.017, 4.583, 4.622], [1.989, 8.36, 7.957], [7.232, 2.708, 0.05], [5.973, 7.056, 4.769], [9.129, 8.249, 2.461]], "Ta": [[2.952, 10.009, 8.664], [10.16, 7.619, 3.986], [0.017, 5.565, 0.564], [2.341, 1.95, 0.568], [9.023, 5.984, 8.003], [10.561, 0.588, 9.284]]}}, "run_times": ["melt and quench on the learned potential PET-MAD-S 1.6, 4 runs (102 atoms): 4,979 to 10,414 s each on 4 vCPUs (AMD EPYC).", "r²SCAN+rVV10 relaxation in VASP, 6 runs (98 to 102 atoms): 305 to 1,358 s each on 16 vCPUs (AMD EPYC, Intel Xeon).", "r²SCAN response to a field in VASP, 4 runs (98 to 102 atoms): 807 to 1,181 s each on 16 vCPUs (Intel Xeon).", "r²SCAN+rVV10 force constants in VASP, 4 runs (98 to 102 atoms): 514 to 886 s each on 16 vCPUs (AMD EPYC, Intel Xeon).", "r²SCAN+rVV10 elastic constants in VASP, 6 runs (98 to 102 atoms): 824 to 1,423 s each on 16 vCPUs (AMD EPYC, Intel Xeon).", "HSE06 levels in VASP, 4 runs (98 to 102 atoms): 230 to 293 s each on 16 vCPUs (AMD EPYC, Intel Xeon).", "r²SCAN optical spectrum in VASP, 4 runs (98 to 102 atoms): 495 to 1,131 s each on 16 vCPUs (AMD EPYC, Intel Xeon).", "melt and quench on the learned potential PET-MAD-S 1.6 (with VASP's single points, to correct its pressure), 2 runs (98 to 99 atoms): 6,592 to 7,093 s each on 4 vCPUs (AMD EPYC)."]}